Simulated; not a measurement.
{"series": "Ta in place of Co at the interfaces of CoSi2 (fluorite)", "what_changes": "the other material or the faces that meet", "about": "These values are gathered from the members' own records, and the series may have further members that aren't given here. A pair of members is compared in the methods that have both. The methods disagree on it if two put it in opposite orders, each by more than any stated margin, and it's otherwise too close to tell if one is within that margin. Signs are counted likewise. A percentage is null where the mean size is within the margin. Agreement between methods doesn't show that they're right.", "quantities": [{"quantity": "segregation energy, in eV: the guest's lowest form at the interface less its lowest in the bulk, so negative where it's bound", "methods_and_checks": [{"for": ["coincidence interface of Si-terminated CoSi2(111) with two sheets of graphene"], "about": "r²SCAN+rVV10 relaxations, from a learned potential's search, with the other methods as single points on those structures, scaled to their own lattices. They're at 0 K, with one guest in a small periodic cell. A guest is kept to its named sort of site, in the bulk too, though it may prefer another. In our tests on 6 cases at interfaces, twice the area moved the lowest segregation energy by 0.04 eV on average (8% of the mean size, and at most 0.11 eV), and the change in the work of separation by 0.07 eV on average (8% of the mean size, and at most 0.18 eV). Harder searches on other potentials found a form over 0.05 eV lower, in the bulk or at the interface, in none of 20 random cases, and on the faces in 4 of 20. None of those tests had a compound wire or SiO2. The perfect crystal's energy, from which a segregation energy counts, is corrected to a cell of 324 sites, by r²SCAN's change there, in every method. Too few measurements could be compared to pass or fail our segregation energies at interfaces. Against the only one, a loosely measured enthalpy at Al's interface with Al₂O₃, r²SCAN bound the guest too weakly, by 57% of the measured size."}, {"for": ["coincidence interface of Si-terminated CoSi2(111) with β-Si3N4(0001)"], "about": "r²SCAN relaxations, from a learned potential's search, with the other methods as single points on those structures, scaled to their own lattices. They're at 0 K, with one guest in a small periodic cell. A guest is kept to its named sort of site, in the bulk too, though it may prefer another. In our tests on 6 cases at interfaces, twice the area moved the lowest segregation energy by 0.04 eV on average (8% of the mean size, and at most 0.11 eV), and the change in the work of separation by 0.07 eV on average (8% of the mean size, and at most 0.18 eV). Harder searches on other potentials found a form over 0.05 eV lower, in the bulk or at the interface, in none of 20 random cases, and on the faces in 4 of 20. None of those tests had a compound wire or SiO2. Too few measurements could be compared to pass or fail our segregation energies at interfaces. Against the only one, a loosely measured enthalpy at Al's interface with Al₂O₃, r²SCAN bound the guest too weakly, by 57% of the measured size."}, {"for": ["coincidence interface of Si-terminated CoSi2(111) with N-terminated WC-type TaN(0001)", "coincidence interface of Si-terminated CoSi2(111) with Ta-terminated WC-type TaN(0001)"], "about": "r²SCAN relaxations, from a learned potential's search, with the other methods as single points on those structures, scaled to their own lattices. They're at 0 K, with one guest in a small periodic cell. A guest is kept to its named sort of site, in the bulk too, though it may prefer another. In our tests on 6 cases at interfaces, twice the area moved the lowest segregation energy by 0.04 eV on average (8% of the mean size, and at most 0.11 eV), and the change in the work of separation by 0.07 eV on average (8% of the mean size, and at most 0.18 eV). Harder searches on other potentials found a form over 0.05 eV lower, in the bulk or at the interface, in none of 20 random cases, and on the faces in 4 of 20. None of those tests had a compound wire or SiO2. The perfect crystal's energy, from which a segregation energy counts, is corrected to a cell of 324 sites, by r²SCAN's change there, in every method. Too few measurements could be compared to pass or fail our segregation energies at interfaces. Against the only one, a loosely measured enthalpy at Al's interface with Al₂O₃, r²SCAN bound the guest too weakly, by 57% of the measured size."}], "members": [{"member": "coincidence interface of Si-terminated CoSi2(111) with two sheets of graphene", "note": "A form at the interface that relaxed about 1.0 eV lower isn't counted, since in it the host slid or rebuilt.", "r²SCAN+rVV10": -0.72, "rev-vdW-DF2": -0.61, "RPBE+D4": -1.5}, {"member": "coincidence interface of Si-terminated CoSi2(111) with β-Si3N4(0001)", "note": "This cell is only 7.5 Å wide, so its energies depend on the coverage. ", "r²SCAN": -1.07, "PBEsol": -0.86, "RPBE": -0.96}, {"member": "coincidence interface of Si-terminated CoSi2(111) with N-terminated WC-type TaN(0001)", "note": "A form that counts at the interface moves three or more of the host's atoms by over 0.6 Å in this narrow cell, so its energy may depend on the coverage. ", "r²SCAN": -3.31, "PBEsol": -3.18, "RPBE": -2.97}, {"member": "coincidence interface of Si-terminated CoSi2(111) with Ta-terminated WC-type TaN(0001)", "r²SCAN": -1.54, "PBEsol": -1.53, "RPBE": -1.55}], "agreement": {"margin": 0.05, "all methods": {"on_each_member's_sign": {"agree": 4, "disagree": 0}, "on_each_pair's_order": {"agree": 3, "disagree": 0}}, "PBEsol against r²SCAN": {"on_each_member's_sign": {"agree": 3, "disagree": 0}, "on_each_pair's_order": {"agree": 3, "disagree": 0}, "mean_difference": 0.117, "mean_absolute_difference_as_percent_of_the_mean_size": 5.9, "mean_absolute_difference_in_changes_between_members_as_percent_of_their_mean_size": 8.9}, "RPBE against r²SCAN": {"on_each_member's_sign": {"agree": 3, "disagree": 0}, "on_each_pair's_order": {"agree": 3, "disagree": 0}, "mean_difference": 0.147, "mean_absolute_difference_as_percent_of_the_mean_size": 7.8, "mean_absolute_difference_in_changes_between_members_as_percent_of_their_mean_size": 15.6}}}, {"quantity": "change in the ideal work of separation, in eV for each guest, when the interface is parted into two free faces, with the guest on the face of the wire", "methods_and_checks": [{"for": ["coincidence interface of Si-terminated CoSi2(111) with two sheets of graphene"], "about": "r²SCAN+rVV10 relaxations, from a learned potential's search, with the other methods as single points on those structures, scaled to their own lattices. They're at 0 K, with one guest in a small periodic cell. A guest is kept to its named sort of site, in the bulk too, though it may prefer another. In our tests on 6 cases at interfaces, twice the area moved the lowest segregation energy by 0.04 eV on average (8% of the mean size, and at most 0.11 eV), and the change in the work of separation by 0.07 eV on average (8% of the mean size, and at most 0.18 eV). Harder searches on other potentials found a form over 0.05 eV lower, in the bulk or at the interface, in none of 20 random cases, and on the faces in 4 of 20. None of those tests had a compound wire or SiO2. This sort missed its lab check, of the sign of a guest's effect on adhesion. With the guest in the lowest form that counted on either face, r²SCAN (in some cases r²SCAN+rVV10) had the right sign in 12 of 13 cases where it lowers a measured adhesion, and in 6 of 11 where it raises one (3 of 11 before we found values on oxides' faces unsound, and stopped counting them). With the guest kept on the wire's face those were 9 of 13 and 9 of 11. Most of the measurements are loose, and a bare face can be far more reactive than a real one."}, {"for": ["coincidence interface of Si-terminated CoSi2(111) with β-Si3N4(0001)", "coincidence interface of Si-terminated CoSi2(111) with N-terminated WC-type TaN(0001)", "coincidence interface of Si-terminated CoSi2(111) with Ta-terminated WC-type TaN(0001)"], "about": "r²SCAN relaxations, from a learned potential's search, with the other methods as single points on those structures, scaled to their own lattices. They're at 0 K, with one guest in a small periodic cell. A guest is kept to its named sort of site, in the bulk too, though it may prefer another. In our tests on 6 cases at interfaces, twice the area moved the lowest segregation energy by 0.04 eV on average (8% of the mean size, and at most 0.11 eV), and the change in the work of separation by 0.07 eV on average (8% of the mean size, and at most 0.18 eV). Harder searches on other potentials found a form over 0.05 eV lower, in the bulk or at the interface, in none of 20 random cases, and on the faces in 4 of 20. None of those tests had a compound wire or SiO2. This sort missed its lab check, of the sign of a guest's effect on adhesion. With the guest in the lowest form that counted on either face, r²SCAN (in some cases r²SCAN+rVV10) had the right sign in 12 of 13 cases where it lowers a measured adhesion, and in 6 of 11 where it raises one (3 of 11 before we found values on oxides' faces unsound, and stopped counting them). With the guest kept on the wire's face those were 9 of 13 and 9 of 11. Most of the measurements are loose, and a bare face can be far more reactive than a real one."}], "members": [{"member": "coincidence interface of Si-terminated CoSi2(111) with two sheets of graphene", "note": "A form at the interface that relaxed about 1.0 eV lower isn't counted, since in it the host slid or rebuilt.", "r²SCAN+rVV10": -0.03, "rev-vdW-DF2": -0.01, "RPBE+D4": 0.08}, {"member": "coincidence interface of Si-terminated CoSi2(111) with β-Si3N4(0001)", "note": "This cell is only 7.5 Å wide, so its energies depend on the coverage. So its faces are metastable, and the value of a guest that disturbs them is unsure by up to about 0.8 eV. ", "r²SCAN": -0.09, "PBEsol": -0.22, "RPBE": -0.12}, {"member": "coincidence interface of Si-terminated CoSi2(111) with N-terminated WC-type TaN(0001)", "note": "A form that counts at the interface moves three or more of the host's atoms by over 0.6 Å in this narrow cell, so its energy may depend on the coverage. The clean CoSi2 parts more easily within itself, so this isn't where the joint would break, and its own atoms may also gain by staying on the other face. So its faces are metastable, and the value of a guest that disturbs them is unsure by up to about 1.6 eV.", "r²SCAN": 2.41, "PBEsol": 2.46, "RPBE": 2.28}, {"member": "coincidence interface of Si-terminated CoSi2(111) with Ta-terminated WC-type TaN(0001)", "note": "The clean CoSi2 parts more easily within itself, so this isn't where the joint would break, and its own atoms may also gain by staying on the other face.", "r²SCAN": 0.66, "PBEsol": 0.85, "RPBE": 0.9}], "agreement": {"margin": 0.05, "all methods": {"on_each_member's_sign": {"agree": 3, "disagree": 0, "too_close_to_tell": 1}, "on_each_pair's_order": {"agree": 3, "disagree": 0}}, "PBEsol against r²SCAN": {"on_each_member's_sign": {"agree": 3, "disagree": 0}, "on_each_pair's_order": {"agree": 3, "disagree": 0}, "mean_difference": 0.0367, "mean_absolute_difference_as_percent_of_the_mean_size": 11.7, "mean_absolute_difference_in_changes_between_members_as_percent_of_their_mean_size": 12.8}, "RPBE against r²SCAN": {"on_each_member's_sign": {"agree": 3, "disagree": 0}, "on_each_pair's_order": {"agree": 3, "disagree": 0}, "mean_difference": 0.0267, "mean_absolute_difference_as_percent_of_the_mean_size": 12.7, "mean_absolute_difference_in_changes_between_members_as_percent_of_their_mean_size": 14.8}}}, {"quantity": "change in the ideal work of separation, in eV for each guest, when the interface is parted into two free faces, with the guest on the face of the other material", "methods_and_checks": ["r²SCAN relaxations, from a learned potential's search, with the other methods as single points on those structures, scaled to their own lattices. They're at 0 K, with one guest in a small periodic cell. A guest is kept to its named sort of site, in the bulk too, though it may prefer another. In our tests on 6 cases at interfaces, twice the area moved the lowest segregation energy by 0.04 eV on average (8% of the mean size, and at most 0.11 eV), and the change in the work of separation by 0.07 eV on average (8% of the mean size, and at most 0.18 eV). Harder searches on other potentials found a form over 0.05 eV lower, in the bulk or at the interface, in none of 20 random cases, and on the faces in 4 of 20. None of those tests had a compound wire or SiO2. This sort missed its lab check, of the sign of a guest's effect on adhesion. With the guest in the lowest form that counted on either face, r²SCAN (in some cases r²SCAN+rVV10) had the right sign in 12 of 13 cases where it lowers a measured adhesion, and in 6 of 11 where it raises one (3 of 11 before we found values on oxides' faces unsound, and stopped counting them). With the guest kept on the wire's face those were 9 of 13 and 9 of 11. Most of the measurements are loose, and a bare face can be far more reactive than a real one."], "members": [{"member": "coincidence interface of Si-terminated CoSi2(111) with N-terminated WC-type TaN(0001)", "note": "A form that counts at the interface moves three or more of the host's atoms by over 0.6 Å in this narrow cell, so its energy may depend on the coverage. The clean CoSi2 parts more easily within itself, so this isn't where the joint would break, and its own atoms may also gain by staying on the other face. So its faces are metastable, and the value of a guest that disturbs them is unsure by up to about 1.6 eV.", "r²SCAN": -0.27, "PBEsol": -0.21, "RPBE": 0.04}, {"member": "coincidence interface of Si-terminated CoSi2(111) with Ta-terminated WC-type TaN(0001)", "note": "The clean CoSi2 parts more easily within itself, so this isn't where the joint would break, and its own atoms may also gain by staying on the other face.", "r²SCAN": 2.04, "PBEsol": 2.63, "RPBE": 2.28}], "agreement": {"margin": 0.05, "all methods": {"on_each_member's_sign": {"agree": 1, "disagree": 0, "too_close_to_tell": 1}, "on_each_pair's_order": {"agree": 1, "disagree": 0}}, "PBEsol against r²SCAN": {"on_each_member's_sign": {"agree": 2, "disagree": 0}, "on_each_pair's_order": {"agree": 1, "disagree": 0}, "mean_difference": 0.325, "mean_absolute_difference_as_percent_of_the_mean_size": 28.1, "mean_absolute_difference_in_changes_between_members_as_percent_of_their_mean_size": 22.9}, "RPBE against r²SCAN": {"on_each_member's_sign": {"agree": 1, "disagree": 0, "too_close_to_tell": 1}, "on_each_pair's_order": {"agree": 1, "disagree": 0}, "mean_difference": 0.275, "mean_absolute_difference_as_percent_of_the_mean_size": 23.8, "mean_absolute_difference_in_changes_between_members_as_percent_of_their_mean_size": 3.0}}}]}